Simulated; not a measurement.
{"formula": "C7H6N4S3", "space_group": "P2_1", "property": "Bader charges", "method": {"name": "r²SCAN+rVV10, with Bader's analysis of the density", "program": "our DFT code", "known_error": "In our tests on over 100 crystals, our DFT code's and VASP's mean charges of an element differed by 0.01 e in the median, and by about 0.3 e at most, in perchlorates, where our DFT code's match a calculation with all the electrons."}, "notes": ["Sites are numbered by element in the order of the structure's list, and are given only where an element's atoms differ by 0.05 e or more.", "A Bader charge is not an oxidation state: in a salt it's usually smaller, and in an alloy it also counts how the atoms share the space.", "Our own script averages the atoms' charges, and gives any maximum of the density on a bond between two like atoms of a non-metal or metalloid to those atoms."], "caution": "The crystal's structure or ground state is in some doubt; see the notes after the results.", "values": {"mean_charges_e": {"C": 0.41, "H": 0.06, "N": -1.06, "S": 0.35}, "charges_of_unlike_sites_e": {"C1": 0.34, "C2": 0.6, "C3": 1.03, "C4": 0.55, "C5": -0.21, "C6": 0.55, "C7": -0.01, "N1": -1.31, "N2": -0.87, "N3": -1.36, "N4": -0.7, "S1": 0.1, "S2": 0.69, "S3": 0.27}, "mean_basin_volumes_Å3": {"C": 8.5, "H": 6.6, "N": 13.7, "S": 23.3}}, "structure": {"cell": {"a": 3.782, "b": 7.299, "c": 16.19, "beta": 91.81}, "sites": [["C", "2a", 0.0287, 0, 0.4439], ["C", "2a", 0.0893, 0.9387, 0.1826], ["C", "2a", 0.1854, 0.0966, 0.3011], ["C", "2a", 0.2453, 0.0739, 0.1278], ["C", "2a", 0.3429, 0.2527, 0.2692], ["C", "2a", 0.4174, 0.3671, 0.3371], ["C", "2a", 0.426, 0.0536, 0.6628], ["H", "2a", -0.1339, 0.0779, 0.4856], ["H", "2a", 0.2385, 0.9295, 0.4792], ["H", "2a", 0.1981, 0.0598, 0.7025], ["H", "2a", 0.1352, 0.3996, 0.589], ["H", "2a", 0.3386, 0.0923, 0.6005], ["H", "2a", 0.3837, 0.6565, 0.3144], ["N", "2a", 0.0587, 0.9445, 0.2621], ["N", "2a", 0.1729, 0.123, 0.3837], ["N", "2a", 0.2507, 0.0437, 0.0488], ["N", "2a", 0.313, 0.286, 0.4066], ["S", "2a", 0.0788, 0.2486, 0.8727], ["S", "2a", 0.0793, 0.8515, 0.0139], ["S", "2a", 0.4194, 0.282, 0.165]], "relaxed_in": "r²SCAN+rVV10", "starting_structure": "a measured one from the Crystallography Open Database"}, "ground_state": {"method": "r²SCAN+rVV10", "program": "our DFT code", "energy_above_hull_meV_per_atom": 266, "magnetic_order": "none"}, "notes_on_the_results": {"notes": ["The remaining notes are on the crystal's structure and ground state.", "In our tests on crystals of molecules, so narrow a gap in r²SCAN+rVV10 was typically 25 to 40% narrower than HSE06's, which may itself be too narrow."]}, "run_times": {"this_property": ["Our DFT code, r²SCAN+rVV10 single point with Bader charges (40 atoms, 100 k-points): 30 s on 16 vCPUs (AMD EPYC)."]}}